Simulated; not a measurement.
{"formula": "LiN3", "space_group": "C2/m", "property": "the elastic constants, and the bulk, shear and Young's moduli", "method": {"name": "small strains, starting from the crystal as relaxed in r²SCAN+rVV10", "program": "our DFT code", "run_in": "r²SCAN+rVV10", "as_run": ["Our DFT code strained the relaxed crystal, in r²SCAN+rVV10."], "by_quantity": ["bulk modulus: r²SCAN+rVV10, Hill's mean"], "in_general": "The cell is strained slightly along each independent direction, its atoms are relaxed, and the elastic constants are read from the stresses, in the ground state's own method and magnetic order. The moduli are Hill's means for a dense polycrystal at 0 K. They say how a perfect crystal gives at first, and nothing of when it yields or breaks. Our DFT code, VASP or ABINIT gives the forces and stresses, and our own scripts fit the constants to them. Outside our DFT code they also relax the atoms, and they correct VASP's stress for its cutoff."}, "notes": ["Our DFT code strained the relaxed crystal, in r²SCAN+rVV10."], "caution": "Some of these results are doubtful; see the notes after them.", "values": {"bulk_modulus_in_GPa": 43, "shear_modulus_in_GPa": 20, "Young's_modulus_in_GPa": 52}, "structure": {"cell": {"a": 5.484, "b": 3.262, "c": 4.802, "beta": 104.15}, "sites": [["Li", "2a", 0, 0, 0], ["N", "2d", 0, 0.5, 0.5], ["N", "4i", 0.3821, 0, 0.2611]], "relaxed_in": "r²SCAN+rVV10", "starting_structure": "a calculated one from the Materials Project"}, "notes_on_the_results": {"notes": ["Elastic constants in GPa (atoms relaxed under strains of about 1%, x along a and y in the plane of a and b): C₁₁ = 80.7, C₁₂ = 22.6, C₁₃ = 18.8, C₂₂ = 64.6, C₂₃ = 22.7, C₃₃ = 157, C₄₄ = 4.8, C₅₅ = 29.6, C₆₆ = 24.9, C₁₅ = 11.8, C₂₅ = 1.6, C₃₅ = 31.7, C₄₆ = −4.1.", "A polycrystal, by Hill's mean: bulk modulus 43.2 GPa, shear modulus 20.1 GPa, Young's modulus 52.2 GPa, Poisson's ratio 0.30. The crystal is so anisotropic that the mean is only a rough guide, since Reuss's and Voigt's bounds put the shear modulus between 12.5 and 27.7 GPa."]}, "run_times": {"this_calculation": ["Our DFT code, r²SCAN+rVV10 relaxation in a fixed cell for the elastic constants, 9 runs (4 atoms, 405 k-points): from 3 s (1 step) to 15 s (4 steps) on 4 vCPUs, summing to 88 s."]}}